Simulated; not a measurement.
{"formula": "ScFe3", "space_group": "R-3m", "property": "magnetic ground state among collinear orders", "method": {"name": "r²SCAN", "program": "dft", "known_error": "On metals of V to Ni other than oxides and halides in our tests, it told rightly whether a magnet has a net moment or is an antiferromagnet in 82 of 96, made strong magnets' net moments 14% too large on average, and gave moments to 13 of 22 that have no magnetic order. Its competing phases and elements may have used any of our builds. Put on one zero, their energies agreed within 0.13 meV per atom in nine of ten, but about one magnetic run in fifty ended in another state."}, "notes": ["The moments are spins alone, and a site's is that within a sphere whose radius is about 0.4 of its atom's shortest bond.", "A label such as Sc1 counts that element's sites, in the structure's order.", "Moments that are too large can reverse the polarisation's sign, as they do in iron.", "r²SCAN puts the magnetic metals Cr, Fe and Co too low in energy beside many of their compounds, so one that has been made can seem unstable, most of all where that element is among its competing phases.", "In our tests r²SCAN made most magnetic metals' net moments too large, a few by over half. A weak moment can be several times too large, and even a large one may not be real."], "caution": "Some of these results are doubtful; see the notes after them.", "structure": {"cell": {"a": 4.982, "c": 23.881}, "sites": [["Sc", "3a", 0, 0, 0], ["Sc", "6c", 0, 0, 0.1431], ["Fe", "3b", 0, 0, 0.5], ["Fe", "6c", 0, 0, 0.3329], ["Fe", "18h", 0.1664, 0.8336, 0.2508]], "relaxed_in": "r²SCAN", "starting_structure": "a calculated one from the Alexandria database"}, "values": {"magnetic_order": "ferrimagnetic", "kind_of_order_is_decided_in_this_method": true, "net_moment_μB_per_formula_unit": 6.25, "magnetisation_T": 1.28, "site_moments_μB": {"Sc1": -0.56, "Sc2": -0.67, "Fe1": 2.47, "Fe2": 2.64, "Fe3": 2.59}, "spin_polarisation_at_fermi_level_percent": -34, "list_of_orders": [{"order": "parallel spins on Fe1, Fe2 and Fe3 with Sc1 and Sc2 opposed", "energy_meV_per_magnetic_atom": 0}, {"order": "spins opposed in none of the Fe2–Fe3 pairs at 2.43 Å, none at 2.45 Å and half of the Fe1–Fe3 pairs at 2.47 Å", "energy_meV_per_magnetic_atom": 79}, {"order": "spins opposed in none of the Fe2–Fe3 pairs at 2.43 Å, all at 2.45 Å and none of the Fe1–Fe3 pairs at 2.47 Å", "energy_meV_per_magnetic_atom": 111}, {"order": "spins opposed in all of the Fe2–Fe3 pairs at 2.43 Å, none at 2.45 Å and none of the Fe1–Fe3 pairs at 2.47 Å", "energy_meV_per_magnetic_atom": 122}]}, "ground_state": {"method": "r²SCAN", "program": "dft", "energy_above_hull_meV_per_atom": 40}, "notes_on_the_results": {"notes": ["By their coarse meshes of k-points, the list's energies can be several meV off.", "The polarisation is averaged over about 0.1 eV, and is negative since it favours the minority spin.", "This is the lowest state found from 16 collinear starts. The list's distances and energies, per Fe, are from rougher runs with fewer k-points, on the structure relaxed from parallel spins. With the two compared states relaxed and with the full k-points, the best other state whose large spins aren't parallel lies 71 meV per Fe higher. The list leaves out further states, from +130 up."]}}